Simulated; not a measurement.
{"material": "amorphous SiO₂/largely crystalline HfO₂ with an oxide layer of 50% Pa and 50% Ta, at 3.6×10¹⁴ cations/cm²", "family": "thinner and thicker dipole layers between amorphous silica and largely crystalline hafnia", "design": {"dopant": "Ta", "codopant": "Pa", "share": 50, "cations": 4}, "added_cations_1e14_per_cm2": {"Pa": 1.81, "Ta": 1.81}, "method": "Learned potentials made this structure. NEP89 quenched the two films, and PET-MAD relaxed them, and then, with every mass set to 25 u, melted the middle of the stack at 5000 K, held it at 3200 K for 4.5 ps, cooled it to 1400 K in 9 ps and then to 100 K, and relaxed it. r²SCAN at 500 eV (PAW, Γ point, dipole correction) then relaxed it for up to 12 steps, towards 0.12 eV/Å. Atoms tagged 0 stayed where the potentials put them, and those tagged 2 moved as one body. The undoped stacks' and crystalline oxides' values were calculated beforehand in the DFT code, with the same PAW files. A threshold shift is the vacuum step of a blank, which is the same stack with a layer of HfO₂, less this stack's. The blank's layer has as many cations as this one. What HSE06 adds to the blank is taken from a blank with eight. No cell was tested for whether bonds still join the silica to the hafnia.", "check_against_measurements": "At this dose the method failed its check. With La, Al and Y, mean shifts from the blank were 0.165 V off, where predicting no shift gives 0.166, though the three came out in the measured order. From the stack with no layer, which wasn't the check's zero, they were 0.05 V off. The measured values were interpolated or scaled from other doses, and the other elements and quantities are unchecked at this one. No measured shift was compared for Pa. Measured with Ta alone, in other stacks: about +0.1 V from a cap of unknown dose (Sato et al., VLSI Symposium 2008).", "limits": "There is no silicon channel, gate metal or fixed charge, and the layer was put at the interface by hand. The potentials have no explicit long-range electrostatics. PET-MAD's energies favour large dipoles more than r²SCAN's do, so it probably exaggerates differences between layers. The slab's free faces can set its gap. The melt's height is fixed by an assumed volume for each oxide, which the added thickness mostly repeats.", "note": "This is one small glass. Its step scatters from glass to glass by 0.6 to 1.2 V, depending on the layer, so only the mean of many is a prediction. A state's shares are as the DFT code divides it among the atoms, and another division would give other shares.", "zero_of_the_shifts": "The blank only adds HfO₂ to HfO₂, which should shift nothing, yet its vacuum step lies 0.21 ± 0.05 V from that of the stack with no layer, for an unknown cause. So the zero of these shifts is unsure by about that much, and those from the blank were mostly more negative than the measured ones.", "threshold_shift_of_all_cells_V": {"mean": -0.216, "standard_error": 0.064, "cells": 125, "mean_from_the_stack_with_no_layer": -0.003}, "r2SCAN": {"vacuum_step_hafnia_less_silica_eV": -0.756, "slab_gap_eV": 2.611, "highest_filled_state_shares": {"Si": 0.0, "O": 0.94, "Hf": 0.05, "Ta": 0.0, "Pa": 0.01}, "lowest_empty_state_shares": {"Si": 0.0, "O": 0.12, "Hf": 0.01, "Ta": 0.01, "Pa": 0.86}, "threshold_shift_V": -0.646, "largest_force_left_eV_per_angstrom": 0.103, "dopants": {"Pa": {"effective_coordination_number": 5.51, "oxygen_bond_angstrom": 2.181, "share_of_its_oxygens_on_Si": 0.17, "share_of_its_oxygens_on_Hf": 0.83}, "Ta": {"effective_coordination_number": 4.69, "oxygen_bond_angstrom": 1.922, "share_of_its_oxygens_on_Si": 0.5, "share_of_its_oxygens_on_Hf": 0.4}}, "Si_O_Si_bridges": 42, "oxygens_on_one_Si": 12, "O_O_bonds": 0}, "structure_from_the_learned_potentials": {"cell_angstrom": [10.5, 10.5, 28.0], "elements": "Si O O Si Si Si Si O O Si Si O Si O O O O O O Si O O Si O O O O Si O Si O Si O O O O O O Si O O O Si O Si O Si Si O Si O Si Si O O Si O O O O O O O Si O Si O O O O O O O O O Hf Hf Hf O O O Hf O Hf O Hf O Hf Hf Hf O O O Hf O O Hf Hf O O Hf Hf O O O Hf O O Hf O O Hf O O O O O Hf Hf O O Hf O O Hf O O Hf Hf O O O O O O O O O O O Hf O O O O O Ta O O Pa Pa O O O Ta O O O", "tags": "00011000001101010111011001100101111101110100111110001101111001001010101012121222221222212211211211212121112211121121212211221222211121121121112211111111111111", "positions_angstrom": [[0.76, 0.581, 5.958], [4.452, 4.374, 8.124], [8.65, 3.185, 6.847], [2.34, 3.631, 11.697], [10.091, 4.858, 10.521], [4.683, 7.5, 6.657], [5.706, 1.906, 6.05], [0.191, 9.733, 6.665], [2.17, 0.05, 5.305], [8.631, 1.666, 6.258], [6.058, 8.525, 10.019], [4.712, 7.663, 10.357], [9.533, 9.768, 7.807], [4.044, 7.692, 17.188], [4.379, 6.017, 6.044], [1.014, 5.266, 15.04], [1.183, 1.844, 6.883], [3.395, 10.262, 11.927], [0.905, 4.068, 11.081], [10.459, 0.562, 13.613], [5.341, 3.475, 5.786], [5.664, 9.898, 9.178], [8.772, 2.727, 15.288], [3.704, 10.429, 7.56], [3.813, 7.754, 8.013], [6.925, 5.711, 13.087], [10.468, 6.431, 10.348], [9.352, 4.511, 7.451], [2.787, 3.875, 6.147], [0.526, 6.472, 14.046], [4.206, 8.718, 5.667], [8.424, 5.141, 13.17], [9.837, 10.006, 9.391], [1.506, 0.44, 14.143], [6.191, 6.951, 15.969], [9.504, 9.868, 14.069], [7.197, 1.58, 5.508], [6.752, 9.052, 11.401], [3.245, 4.352, 9.19], [8.964, 4.704, 11.695], [8.646, 0.603, 7.5], [1.552, 0.259, 10.129], [1.56, 3.396, 7.094], [2.054, 3.38, 8.64], [3.385, 7.334, 9.509], [2.711, 4.256, 13.109], [0.91, 7.438, 11.206], [2.834, 0.836, 10.878], [2.156, 7.994, 10.325], [7.62, 7.162, 7.806], [9.89, 1.242, 5.265], [4.726, 0.668, 8.59], [6.232, 9.038, 12.946], [2.4, 2.03, 11.879], [8.622, 8.436, 7.803], [0.149, 10.232, 10.762], [7.02, 7.358, 9.329], [3.946, 1.341, 9.812], [9.398, 6.359, 13.762], [9.582, 4.357, 9.047], [0.354, 4.46, 6.816], [0.144, 8.81, 11.551], [4.675, 0.869, 5.331], [4.265, 4.461, 6.5], [10.264, 0.766, 11.981], [3.661, 10.243, 5.935], [2.746, 5.865, 9.318], [8.454, 5.859, 7.222], [1.26, 6.642, 12.592], [5.608, 1.663, 7.667], [9.976, 1.854, 14.559], [6.298, 7.531, 6.919], [1.784, 3.265, 16.684], [6.546, 1.521, 22.733], [4.977, 8.641, 19.204], [5.108, 1.52, 21.207], [6.079, 1.597, 17.295], [10.364, 5.015, 21.203], [6.22, 10.268, 20.92], [8.991, 5.014, 22.671], [3.694, 6.775, 20.728], [10.358, 1.519, 21.204], [5.594, 10.463, 13.428], [5.106, 8.521, 21.213], [3.692, 10.273, 20.725], [7.694, 10.268, 22.305], [8.953, 3.259, 20.72], [3.032, 6.706, 18.708], [7.696, 6.767, 22.305], [7.697, 3.264, 22.303], [2.372, 8.512, 19.168], [3.654, 6.523, 14.655], [3.735, 8.525, 22.685], [0.634, 5.058, 17.182], [4.657, 3.022, 16.968], [8.946, 6.769, 20.721], [3.506, 10.017, 18.613], [6.095, 8.434, 17.537], [1.294, 8.52, 22.732], [9.721, 4.992, 18.793], [2.444, 6.769, 22.31], [8.744, 3.039, 18.607], [6.229, 3.268, 20.912], [10.142, 1.499, 18.901], [10.055, 8.507, 19.085], [3.393, 3.271, 18.575], [0.98, 3.267, 20.912], [6.552, 5.015, 22.733], [8.911, 10.118, 18.516], [0.683, 7.874, 14.857], [8.485, 3.945, 14.257], [2.445, 3.267, 22.306], [5.464, 4.689, 15.033], [9.332, 6.874, 16.692], [0.973, 6.769, 20.919], [1.521, 6.83, 17.261], [0.971, 10.27, 20.919], [8.742, 6.971, 18.612], [2.441, 10.27, 22.309], [8.987, 8.519, 22.676], [5.07, 7.888, 12.997], [2.573, 7.946, 15.812], [3.736, 1.52, 22.681], [3.702, 3.266, 20.724], [5.733, 5.078, 17.226], [6.221, 6.77, 20.922], [1.3, 5.017, 22.732], [10.358, 8.52, 21.205], [5.112, 5.017, 21.208], [6.836, 6.435, 18.215], [7.759, 9.356, 16.633], [4.703, 4.983, 19.06], [8.943, 10.27, 20.718], [1.929, 4.816, 18.811], [7.032, 3.676, 17.804], [6.547, 8.518, 22.735], [2.399, 1.393, 18.427], [3.582, 5.173, 16.925], [1.294, 1.523, 22.734], [4.875, 1.65, 19.088], [8.921, 8.459, 15.295], [7.555, 8.674, 18.966], [3.74, 5.018, 22.677], [8.986, 1.514, 22.678], [3.587, 3.938, 10.694], [9.596, 3.274, 16.666], [5.617, 6.567, 14.242], [2.266, 9.852, 16.834], [5.168, 10.291, 17.18], [3.339, 4.132, 15.106], [1.078, 1.093, 16.713], [7.471, 1.925, 15.761], [7.25, 8.318, 14.028], [3.598, 9.296, 14.761], [3.684, 0.284, 13.757], [3.708, 1.907, 14.699], [10.093, 10.214, 16.784], [7.632, 1.272, 18.556]]}, "structure_after_r2SCAN": {"cell_angstrom": [10.5, 10.5, 28.0], "elements": "Si O O Si Si Si Si O O Si Si O Si O O O O O O Si O O Si O O O O Si O Si O Si O O O O O O Si O O O Si O Si O Si Si O Si O Si Si O O Si O O O O O O O Si O Si O O O O O O O O O Hf Hf Hf O O O Hf O Hf O Hf O Hf Hf Hf O O O Hf O O Hf Hf O O Hf Hf O O O Hf O O Hf O O Hf O O O O O Hf Hf O O Hf O O Hf O O Hf Hf O O O O O O O O O O O Hf O O O O O Ta O O Pa Pa O O O Ta O O O", "tags": "00011000001101010111011001100101111101110100111110001101111001001010101012121222221222212211211211212121112211121121212211221222211121121121112211111111111111", "positions_angstrom": [[0.76, 0.581, 5.958], [4.452, 4.374, 8.124], [8.65, 3.185, 6.847], [2.354, 3.626, 11.681], [10.109, 4.855, 10.508], [4.683, 7.5, 6.657], [5.706, 1.906, 6.05], [0.191, 9.733, 6.665], [2.17, 0.05, 5.305], [8.631, 1.666, 6.258], [6.056, 8.524, 10.004], [4.715, 7.655, 10.35], [9.533, 9.768, 7.807], [4.093, 7.765, 17.073], [4.379, 6.017, 6.044], [1.045, 5.218, 14.993], [1.183, 1.844, 6.883], [3.43, 10.242, 11.847], [0.925, 4.061, 11.05], [10.488, 0.506, 13.579], [5.341, 3.475, 5.786], [5.655, 9.897, 9.165], [8.816, 2.665, 15.24], [3.704, 10.429, 7.56], [3.813, 7.754, 8.013], [6.95, 5.69, 13.075], [10.472, 6.429, 10.315], [9.352, 4.511, 7.451], [2.787, 3.875, 6.147], [0.58, 6.418, 13.998], [4.206, 8.718, 5.667], [8.438, 5.111, 13.158], [9.821, 9.993, 9.387], [1.556, 0.352, 13.971], [6.218, 6.922, 15.876], [9.555, 9.801, 14.08], [7.197, 1.58, 5.508], [6.77, 9.05, 11.367], [3.248, 4.348, 9.19], [8.997, 4.692, 11.691], [8.646, 0.603, 7.5], [1.525, 0.264, 10.116], [1.56, 3.396, 7.094], [2.054, 3.38, 8.64], [3.389, 7.33, 9.505], [2.703, 4.263, 13.089], [0.914, 7.436, 11.169], [2.824, 0.828, 10.842], [2.151, 8.006, 10.289], [7.62, 7.162, 7.806], [9.89, 1.242, 5.265], [4.726, 0.668, 8.59], [6.232, 9.055, 12.906], [2.404, 2.021, 11.854], [8.622, 8.436, 7.803], [0.131, 10.222, 10.752], [7.015, 7.351, 9.321], [3.925, 1.361, 9.78], [9.423, 6.342, 13.758], [9.582, 4.357, 9.047], [0.354, 4.46, 6.816], [0.146, 8.798, 11.54], [4.675, 0.869, 5.331], [4.265, 4.461, 6.5], [10.201, 0.74, 11.964], [3.661, 10.243, 5.935], [2.749, 5.86, 9.326], [8.454, 5.859, 7.222], [1.275, 6.613, 12.54], [5.608, 1.663, 7.667], [10.024, 1.797, 14.517], [6.298, 7.531, 6.919], [1.862, 3.308, 16.723], [6.589, 1.484, 22.667], [4.985, 8.541, 19.124], [5.151, 1.482, 21.142], [6.112, 1.608, 17.265], [10.406, 4.978, 21.137], [6.263, 10.231, 20.855], [9.034, 4.977, 22.606], [3.737, 6.738, 20.662], [10.401, 1.482, 21.138], [5.591, 10.484, 13.354], [5.148, 8.484, 21.147], [3.735, 10.236, 20.659], [7.736, 10.231, 22.239], [8.995, 3.222, 20.654], [3.118, 6.763, 18.649], [7.739, 6.73, 22.24], [7.74, 3.227, 22.237], [2.418, 8.548, 19.088], [3.64, 6.509, 14.621], [3.778, 8.488, 22.619], [0.614, 5.191, 17.144], [4.681, 3.029, 16.913], [8.989, 6.732, 20.655], [3.595, 10.03, 18.542], [6.151, 8.388, 17.47], [1.337, 8.483, 22.666], [9.763, 4.948, 18.798], [2.486, 6.732, 22.244], [8.784, 3.018, 18.563], [6.272, 3.231, 20.846], [10.222, 1.497, 18.848], [10.083, 8.446, 18.995], [3.388, 3.353, 18.522], [1.023, 3.23, 20.846], [6.595, 4.978, 22.667], [8.926, 10.047, 18.485], [0.703, 7.822, 14.804], [8.547, 3.92, 14.243], [2.488, 3.23, 22.241], [5.42, 4.655, 14.957], [9.506, 6.575, 16.698], [1.015, 6.732, 20.853], [1.618, 6.88, 17.181], [1.013, 10.233, 20.853], [8.758, 6.929, 18.578], [2.484, 10.233, 22.243], [9.03, 8.482, 22.61], [5.08, 7.893, 12.955], [2.598, 8.071, 15.782], [3.779, 1.483, 22.616], [3.744, 3.229, 20.658], [5.769, 5.034, 17.152], [6.264, 6.733, 20.856], [1.342, 4.98, 22.667], [10.4, 8.483, 21.139], [5.155, 4.98, 21.143], [6.877, 6.408, 18.119], [7.986, 9.054, 16.641], [4.789, 4.939, 19.004], [8.986, 10.233, 20.653], [1.986, 4.913, 18.801], [7.082, 3.642, 17.748], [6.59, 8.481, 22.67], [2.448, 1.427, 18.459], [3.662, 5.203, 16.902], [1.337, 1.486, 22.668], [4.932, 1.578, 19.01], [8.983, 8.283, 15.125], [7.552, 8.648, 18.968], [3.783, 4.981, 22.612], [9.029, 1.477, 22.612], [3.609, 3.93, 10.687], [9.647, 3.166, 16.629], [5.58, 6.542, 14.186], [2.336, 9.96, 16.791], [5.316, 10.257, 17.11], [3.334, 4.124, 15.096], [1.061, 1.195, 16.87], [7.495, 1.885, 15.683], [7.283, 8.34, 13.958], [3.673, 9.318, 14.684], [3.657, 0.311, 13.682], [3.7, 1.96, 14.598], [10.153, 10.311, 16.809], [7.705, 1.237, 18.464]]}, "run_times": ["melt and quench of 2 cells with the learned potential PET-MAD, 64 runs (158 atoms): 1,996 to 6,061 s each on 4 vCPUs (AMD EPYC, Intel Xeon).", "r²SCAN relaxation, 128 runs (158 atoms): 222 to 3,724 s each on 16 vCPUs (AMD EPYC, Intel Xeon).", "HSE06 single point, 4 runs (158 atoms): 370 to 707 s each on 16 vCPUs (AMD EPYC, Intel Xeon)."]}